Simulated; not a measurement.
{"material": "amorphous Hf₅₈Lu₃₄Al₈ oxide", "family": "amorphous high-κ oxides", "design": {"base": "Hf", "second": "Al", "second_percent": 8, "third": "Lu", "third_percent": 34, "fourth": null, "fourth_percent": 0, "nitrogen": 0}, "nominal_atomic_percent": {"Al": 2.87, "Hf": 20.79, "Lu": 12.19, "O": 64.16}, "method": "One cell of this glass, which learned potentials quenched from the melt and DFT then relaxed. One cell's values scatter about the glass's. Springs kept the hot anions from pairing. So fast a quench leaves more disorder than a real glass has, and the composition may really crystallise or unmix. VASP then calculated the cells in r²SCAN+rVV10 at one k-point, without spin. A cell counts as relaxed if no force is over 0.15 eV/Å. A learned potential proposes how the ions follow a strain or a field, and directions in which it slides are pinned. That can leave one cell's modulus a fifth too high. The moduli are Voigt's averages, an upper bound. Neighbours are counted within 1.32 times the cation's usual distance to its three nearest anions, and their means are over the cations. The mean bond length averages each kind of bond's median. The formation energy is from the elements' crystals and molecules, whose runs had their own cutoff and k-meshes, with no correction. The electrons' responses are plain r²SCAN's. The spectrum is of independent electrons on a finer mesh, with the empty bands raised by HSE06's shift. Tauc's line is fitted where α is 30,000 to 200,000 per cm, and no gap is given where it ends well below the cells' lowest transitions. The index is at 633 nm, from ε∞ in a finite field, with that spectrum's dispersion.", "check_against_measurements": {"summary": "Against measurements on dense films and bulk glasses of oxides and oxynitrides, this method's mean error, and its root-mean-square error in a change, were: density 1% low and 5% (45 cases); Young's modulus 18% low and 21% (29 cases); index 1% high and 3% (34 cases); dielectric constant κ 3% low and 37% (76 cases); Tauc gap 13% low and 23% (31 cases, and 1 with no value). Over amorphous materials of all sorts, they were 1% high and 2% for 50 bond lengths, and 1% high and 13% for 53 coordination numbers. No formation energy or thermal conductivity was compared.", "properties": {"density": {"bar": "met", "least_change_taken_as_resolved": "12%"}, "Young's modulus": {"bar": "missed, with an error in a change of 21% (23% among films), against a bar of 11% and 64% for predicting no change", "least_change_taken_as_resolved": "26%"}, "refractive index": {"bar": "missed, with an error in a change of 4.1% among films, against a bar of 3.5% and 19% for predicting no change", "least_change_taken_as_resolved": "7%"}, "dielectric constant κ": {"bar": "missed, with an error in a change of 37% (45% among films), against a bar of 15% and 90% for predicting no change", "least_change_taken_as_resolved": "57%"}, "Tauc gap": {"bar": "missed, with an error in a change of 23%, against a bar of 9% and 39% for predicting no change", "least_change_taken_as_resolved": "26%"}, "mean bond length": {"bar": "missed, with an error in a change of 2.7% among films, against a bar of 2% and 22% for predicting no change", "least_change_taken_as_resolved": "4%"}, "mean coordination number": {"bar": "missed, with an error in a change of 13% (15% among films), against a bar of 10% and 69% for predicting no change", "least_change_taken_as_resolved": "17%"}}}, "atoms_in_the_cell": {"Al": 3, "Hf": 21, "Lu": 11, "O": 63}, "density_g_per_cm3": 8.763, "youngs_modulus_gpa": 129.244, "mean_coordination": 6.143, "mean_bond_length_angstrom": 2.126, "formation_energy_ev_per_atom": -3.688, "bulk_modulus_gpa": 116.646, "shear_modulus_gpa": 49.13, "failures": [], "structure_from_the_learned_potential": {"cubic_cell_side_angstrom": 10.958, "positions_angstrom": {"Al": [[4.367, 1.307, 6.899], [1.799, 2.286, 8.005], [4.29, 1.605, 2.812]], "Hf": [[2.636, 10.034, 4.941], [4.427, 4.787, 10.866], [7.604, 10.849, 5.697], [3.76, 1.246, 10.387], [7.486, 4.437, 10.885], [6.359, 10.717, 0.512], [2.083, 10.065, 8.195], [5.331, 7.102, 5.659], [0.823, 1.731, 2.713], [9.426, 2.07, 0.711], [9.936, 7.063, 1.422], [9.867, 4.98, 4.161], [6.594, 5.343, 3.209], [1.281, 7.113, 5.77], [10.727, 9.804, 3.457], [6.043, 9.817, 8.303], [10.776, 7.395, 9.085], [0.39, 9.878, 0.02], [6.361, 7.45, 0.331], [7.566, 2.032, 3.23], [7.175, 6.133, 7.934]], "Lu": [[6.673, 3.695, 6.031], [3.507, 4.558, 6.186], [9.759, 4.045, 8.069], [3.832, 7.224, 8.593], [5.528, 9.491, 3.587], [1.935, 4.593, 2.998], [9.776, 0.274, 8.412], [8.384, 7.834, 4.556], [0.058, 2.234, 5.769], [1.35, 4.219, 10.645], [2.285, 7.205, 0.452]], "O": [[7.702, 0.987, 1.125], [9.627, 1.6, 2.785], [6.808, 9.09, 10.125], [9.101, 6.366, 8.561], [9.603, 2.019, 7.347], [8.059, 3.532, 1.624], [2.081, 5.53, 4.786], [3.934, 0.108, 3.728], [6.933, 0.114, 3.641], [5.806, 0.305, 6.863], [1.929, 8.186, 9.565], [2.727, 2.476, 2.812], [10.078, 4.188, 5.975], [3.206, 3.043, 10.922], [2.161, 10.952, 10.273], [8.533, 6.184, 3.086], [6.237, 7.291, 3.66], [9.348, 9.955, 4.977], [1.742, 8.961, 6.589], [7.401, 6.388, 5.905], [9.917, 8.433, 10.754], [9.365, 8.597, 2.633], [9.073, 3.42, 10.176], [7.616, 4.18, 7.878], [5.552, 0.393, 9.735], [6.679, 9.035, 5.394], [6.241, 5.922, 9.788], [0.713, 6.492, 7.551], [4.671, 0.731, 1.228], [3.105, 0.158, 6.512], [10.308, 6.781, 5.024], [0.078, 9.51, 8.773], [8.205, 6.418, 0.487], [0.385, 2.802, 1.025], [3.096, 5.359, 9.486], [0.755, 3.32, 8.926], [0.88, 8.403, 1.42], [0.486, 10.892, 1.816], [1.897, 3.063, 6.455], [5.884, 5.491, 1.343], [0.094, 5.634, 2.465], [0.91, 0.783, 7.729], [8.02, 10.249, 7.665], [5.353, 5.376, 7.145], [7.717, 1.848, 5.298], [5.867, 7.845, 7.683], [4.767, 2.779, 6.119], [5.838, 3.399, 10.557], [10.008, 0.484, 10.519], [3.477, 1.804, 8.431], [7.871, 4.034, 4.178], [5.659, 2.677, 3.063], [3.373, 6.77, 6.55], [4.021, 9.468, 8.495], [2.855, 5.285, 1.239], [0.354, 6.176, 10.676], [5.133, 5.19, 4.629], [6.013, 9.045, 1.575], [0.9, 0.484, 4.407], [0.316, 3.357, 3.846], [4.035, 8.586, 4.828], [4.39, 7.284, 10.891], [1.208, 8.697, 4.171]]}}, "structure_relaxed_by_dft": {"cubic_cell_side_angstrom": 10.861, "positions_angstrom": {"Al": [[4.471, 1.369, 6.781], [1.827, 2.308, 7.804], [4.292, 1.614, 2.781]], "Hf": [[2.549, 9.968, 4.949], [4.355, 4.77, 10.824], [7.656, 10.565, 5.558], [3.834, 1.397, 10.236], [7.397, 4.388, 10.58], [6.335, 10.643, 0.457], [2.094, 10.056, 8.142], [5.17, 6.998, 5.523], [0.849, 1.648, 2.77], [9.422, 2.148, 0.688], [9.793, 6.872, 1.313], [9.724, 4.869, 4.073], [6.35, 5.023, 3.231], [1.226, 7.009, 5.788], [10.707, 9.472, 3.28], [6.018, 9.767, 8.218], [10.62, 7.508, 8.988], [0.461, 9.823, 10.854], [6.287, 7.379, 0.446], [7.579, 1.963, 3.127], [7.02, 6.164, 7.823]], "Lu": [[7.452, 3.172, 6.35], [3.591, 4.431, 6.136], [9.886, 4.421, 8.093], [3.945, 7.119, 8.537], [5.405, 9.402, 3.532], [1.937, 4.507, 3.067], [9.638, 0.377, 8.383], [8.227, 7.605, 4.388], [10.679, 2.113, 5.765], [1.251, 4.212, 10.593], [2.241, 7.143, 0.511]], "O": [[7.7, 0.945, 1.109], [9.58, 1.597, 2.684], [6.713, 8.987, 10.02], [8.928, 6.599, 8.39], [9.21, 2.233, 7.51], [7.937, 3.436, 1.479], [1.914, 5.408, 4.872], [3.834, 0.125, 3.687], [6.703, 0.234, 3.716], [5.884, 0.321, 6.718], [1.797, 8.341, 9.656], [2.728, 2.449, 2.852], [9.65, 4.111, 5.97], [3.118, 3.093, 10.842], [2.189, 0.176, 10.106], [8.349, 5.903, 2.961], [6.086, 7.097, 3.527], [9.278, 9.608, 4.812], [1.675, 8.902, 6.592], [7.217, 6.14, 5.797], [9.82, 8.429, 10.669], [9.197, 8.37, 2.526], [9.312, 3.665, 10.182], [7.603, 4.277, 8.288], [5.591, 0.473, 9.566], [6.611, 8.849, 5.241], [5.975, 5.983, 9.683], [0.54, 6.307, 7.549], [4.66, 0.757, 1.191], [3.153, 0.203, 6.491], [10.153, 6.634, 4.94], [0.048, 9.539, 8.646], [8.103, 6.304, 0.318], [0.482, 2.73, 1.082], [2.94, 5.509, 9.585], [0.867, 3.408, 8.733], [0.779, 8.322, 1.525], [0.565, 10.757, 1.808], [1.908, 2.961, 6.211], [5.871, 5.362, 1.296], [0.065, 5.487, 2.385], [0.8, 0.876, 7.563], [8.017, 10.109, 7.55], [5.154, 5.481, 7.216], [8.404, 1.549, 5.128], [5.841, 7.869, 7.506], [5.165, 2.828, 6.149], [5.694, 3.317, 10.358], [9.971, 0.524, 10.45], [3.519, 1.933, 8.269], [7.74, 3.796, 4.188], [5.625, 2.779, 2.958], [3.232, 6.731, 6.524], [3.997, 9.383, 8.444], [2.849, 5.264, 1.345], [0.261, 6.178, 10.54], [4.724, 5.203, 4.461], [6.127, 9.034, 1.605], [0.812, 0.337, 4.401], [0.248, 3.26, 3.901], [3.936, 8.506, 4.782], [4.322, 7.37, 0.133], [1.26, 8.478, 4.174]]}}, "run_times": ["melt and quench on the learned potential PET-MAD-S 1.6 (with VASP's single points, to correct its pressure), 6 runs (98 to 103 atoms): 6,688 to 10,216 s each on 4 vCPUs (AMD EPYC).", "r²SCAN+rVV10 relaxation in VASP, 6 runs (98 to 103 atoms): 1,171 to 6,440 s each on 16 vCPUs (AMD EPYC, Intel Xeon).", "r²SCAN response to a field in VASP, 4 runs (98 to 103 atoms): 3,020 to 4,258 s each on 16 vCPUs (AMD EPYC).", "r²SCAN+rVV10 force constants in VASP, 4 runs (98 to 103 atoms): 1,193 to 2,186 s each on 16 vCPUs (AMD EPYC, Intel Xeon).", "r²SCAN+rVV10 elastic constants in VASP, 6 runs (98 to 103 atoms): 1,827 to 3,793 s each on 16 vCPUs (AMD EPYC).", "HSE06 levels in VASP, 4 runs (98 to 103 atoms): 510 to 1,032 s each on 16 vCPUs (AMD EPYC).", "r²SCAN optical spectrum in VASP, 4 runs (98 to 103 atoms): 1,170 to 2,197 s each on 16 vCPUs (AMD EPYC, Intel Xeon)."]}